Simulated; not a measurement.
{"material": "amorphous Ti₀.₆Sc₀.₄O₁.₈ on InAs", "family": "amorphous insulators on silicon, germanium and other cubic channels", "design": {"channel": "InAs", "host": "Ti", "guest": "Sc", "share": 0.4, "nitrogen": 0}, "what": "one periodic stack of amorphous Ti₀.₆Sc₀.₄O₁.₈ and InAs(001), with two interfaces", "formula": "In48Sc22Ti33As40O111", "method": "A stack is periodic, with two abrupt interfaces on InAs(001), and has no native oxide, interlayer, hydrogen or fixed charge. Both of the channel's faces end in In. The insulator has just enough extra anions to take the electrons of the faces' cut bonds. The insulator was melted and quenched between the faces by the learned potential PET-MAD, with every mass set to 25 u, under restraints that keep the channel whole, its back bonds free of anions, the anions apart and the film unpolarised. Then r²SCAN relaxed it for up to about eight steps at one k-point, with the channel's inner planes held, and lined up the two sides by the potentials at their atoms. The insulator's edges are medians over 6 cells of the glass alone, which PET-MAD quenched and r²SCAN relaxed. They are from PBE0 with 1/ε∞ of exact exchange, in one snapshot of PET-MAD's zero-point and 300 K vibrations. The channel's edges are HSE06's at r²SCAN's lattice, with the valence edge raised as spin–orbit coupling raises r²SCAN's. The code is our DFT code, but for the channel's lattice and spin–orbit shift and the glass's ε∞, which are VASP's.", "check_against_measurements": {"summary": "This method failed its check, against internal photoemission from one group on 12 channels and photoemission from seven groups on silicon. Between channels, a change in the insulator's conduction edge over the channel's valence edge was 0.68 eV off (root mean square), where 0.5 was allowed and predicting no change gives 0.70. A change of insulator was 0.69 eV off for electrons, against 0.64, and 0.87 for holes, against 0.92. Without silica, both were about twice as far off as predicting no change. Against internal photoemission, the conduction edges of insulators other than silica lay 0.5 eV too low on silicon, on average, and 0.5 eV too high on germanium. Barriers for holes were 0.7 eV too high on average, and Al₂O₃'s and HfO₂'s on silicon 0.9 to 2.3 eV too high. Nine of the alloy channels weren't compared, SiGe among them. The channel's gap, which the barrier for electrons subtracts, is unchecked, as are the density, the permittivity and the bonds.", "properties": {}}, "caveats": ["The potential feels no long-range field, and it sets where the ions near the interface end up, and so the interface's dipole. Melting eight pairs again in r²SCAN moved their mean barriers by up to 0.7 eV, and the standard errors leave that out.", "A stack has a gap if r²SCAN gives it over 0.3 eV at its one k-point. The others are averaged in, and the mean is unsound if they are the majority.", "By our own rule, a cell is partly crystallised if its cations' strongest Bragg peak is over half a perfect crystal's. Glassy ones have 0.15 to 0.4 of it, and some lie between.", "The hybrid's gaps of these glasses can miss those of real films by about 2 eV either way. Silica's is 9.9 eV against a measured 8.9 (Afanas'ev and Stesmans, 2000)."], "this_stack": {"electron_barrier_ev": 2.596, "hole_barrier_ev": 2.116, "r2scan_gap_at_one_k_point_ev": 1.196}, "mean_of_all_stacks": {"electron_barrier_ev": 2.243, "hole_barrier_ev": 2.469, "percent_with_a_gap": 100.0}, "partly_crystallised": false, "strongest_bragg_peak_of_the_cations": 0.218, "mean_atom_of_the_channel_faces": {"bonds_to_insulator_anions": 2.25, "bonds_to_insulator_cations": 0.438, "bonds_along_the_face": 0.0, "share_with_under_four_bonds": 0.0}, "largest_force_left_ev_angstrom": 0.441, "quench_ps": 13.8, "structure_from_learned_potential": {"lattice_angstrom": [[12.219, 0.0, 0.0], [0.0, 12.219, 0.0], [0.0, 0.0, 32.892]], "sites_fractional": [["In", 0.9926, 0.9937, 0.4529], ["In", 0.193, 0.2122, 0.4697], ["In", 0.9951, 0.5321, 0.4656], ["In", 0.2315, 0.7168, 0.4738], ["In", 0.4766, 0.9844, 0.4645], ["In", 0.762, 0.2654, 0.4629], ["In", 0.5176, 0.5252, 0.4723], ["In", 0.7744, 0.7648, 0.4653], ["As", 0.1127, 0.3758, 0.4226], ["As", 0.3606, 0.1291, 0.4237], ["As", 0.1374, 0.8662, 0.4184], ["As", 0.3752, 0.6238, 0.4228], ["As", 0.617, 0.3789, 0.4222], ["As", 0.8707, 0.1315, 0.4134], ["As", 0.6261, 0.8761, 0.4225], ["As", 0.8696, 0.6304, 0.4131], ["In", 0.0026, 0.2541, 0.3703], ["In", 0.2493, 0.9984, 0.372], ["In", 0.005, 0.7546, 0.371], ["In", 0.2501, 0.4948, 0.3745], ["In", 0.4959, 0.2504, 0.3741], ["In", 0.7473, 0.9981, 0.3712], ["In", 0.4988, 0.7486, 0.3738], ["In", 0.7441, 0.4956, 0.3718], ["As", 0.125, 0.125, 0.325], ["As", 0.375, 0.375, 0.325], ["As", 0.125, 0.625, 0.325], ["As", 0.375, 0.875, 0.325], ["As", 0.625, 0.125, 0.325], ["As", 0.875, 0.375, 0.325], ["As", 0.625, 0.625, 0.325], ["As", 0.875, 0.875, 0.325], ["In", 0.0, 0.0, 0.2786], ["In", 0.25, 0.25, 0.2786], ["In", 0.0, 0.5, 0.2786], ["In", 0.25, 0.75, 0.2786], ["In", 0.5, 0.0, 0.2786], ["In", 0.75, 0.25, 0.2786], ["In", 0.5, 0.5, 0.2786], ["In", 0.75, 0.75, 0.2786], ["As", 0.125, 0.375, 0.2322], ["As", 0.375, 0.125, 0.2322], ["As", 0.125, 0.875, 0.2322], ["As", 0.375, 0.625, 0.2322], ["As", 0.625, 0.375, 0.2322], ["As", 0.875, 0.125, 0.2322], ["As", 0.625, 0.875, 0.2322], ["As", 0.875, 0.625, 0.2322], ["In", 0.0, 0.25, 0.1857], ["In", 0.25, 0.0, 0.1857], ["In", 0.0, 0.75, 0.1857], ["In", 0.25, 0.5, 0.1857], ["In", 0.5, 0.25, 0.1857], ["In", 0.75, 0.0, 0.1857], ["In", 0.5, 0.75, 0.1857], ["In", 0.75, 0.5, 0.1857], ["As", 0.125, 0.125, 0.1393], ["As", 0.375, 0.375, 0.1393], ["As", 0.125, 0.625, 0.1393], ["As", 0.375, 0.875, 0.1393], ["As", 0.625, 0.125, 0.1393], ["As", 0.875, 0.375, 0.1393], ["As", 0.625, 0.625, 0.1393], ["As", 0.875, 0.875, 0.1393], ["In", 0.9984, 0.0001, 0.091], ["In", 0.2493, 0.2534, 0.0929], ["In", 0.0056, 0.4935, 0.0949], ["In", 0.2547, 0.7516, 0.0905], ["In", 0.4978, 0.0023, 0.0922], ["In", 0.7514, 0.2471, 0.0921], ["In", 0.4953, 0.5054, 0.09], ["In", 0.7468, 0.7543, 0.0945], ["As", 0.132, 0.3826, 0.0457], ["As", 0.3688, 0.1276, 0.0453], ["As", 0.1325, 0.8813, 0.0426], ["As", 0.3805, 0.636, 0.0381], ["As", 0.6274, 0.3779, 0.0439], ["As", 0.8753, 0.126, 0.0441], ["As", 0.6457, 0.8963, 0.0484], ["As", 0.877, 0.6233, 0.0532], ["In", 0.0102, 0.2507, 0.0005], ["In", 0.2262, 0.0353, 0.9937], ["In", 0.0134, 0.7314, 0.0079], ["In", 0.2275, 0.5251, 0.9942], ["In", 0.5186, 0.2327, 0.002], ["In", 0.753, 0.0207, 0.9883], ["In", 0.5309, 0.7706, 0.003], ["In", 0.7883, 0.4778, 0.0055], ["Ti", 0.2762, 0.4352, 0.529], ["O", 0.5923, 0.6653, 0.7624], ["O", 0.68, 0.895, 0.751], ["O", 0.5682, 0.0032, 0.8058], ["Sc", 0.138, 0.8513, 0.8369], ["O", 0.703, 0.6689, 0.5908], ["O", 0.3757, 0.9601, 0.7781], ["O", 0.0274, 0.4679, 0.523], ["Ti", 0.7742, 0.4042, 0.6054], ["O", 0.5421, 0.5674, 0.6821], ["O", 0.8347, 0.6918, 0.5202], ["O", 0.2791, 0.9304, 0.8591], ["O", 0.9935, 0.2121, 0.7678], ["Sc", 0.0517, 0.7077, 0.7596], ["O", 0.4532, 0.2514, 0.8042], ["Ti", 0.1712, 0.7711, 0.5846], ["Ti", 0.0884, 0.8844, 0.6836], ["O", 0.6156, 0.354, 0.7145], ["O", 0.6049, 0.0991, 0.9784], ["O", 0.9029, 0.1295, 0.8696], ["O", 0.2105, 0.1677, 0.7921], ["Sc", 0.224, 0.0127, 0.7631], ["O", 0.2298, 0.2872, 0.5254], ["O", 0.5522, 0.8477, 0.8683], ["O", 0.7326, 0.5106, 0.6463], ["O", 0.4624, 0.234, 0.9416], ["O", 0.0506, 0.5335, 0.7827], ["O", 0.1054, 0.6272, 0.9686], ["O", 0.9011, 0.3727, 0.9814], ["Ti", 0.1931, 0.4865, 0.7585], ["O", 0.2604, 0.2103, 0.8781], ["O", 0.2052, 0.7537, 0.7911], ["Ti", 0.1705, 0.1108, 0.6504], ["O", 0.5053, 0.4522, 0.7718], ["O", 0.0306, 0.7025, 0.5741], ["O", 0.3171, 0.5647, 0.7694], ["Ti", 0.013, 0.3963, 0.669], ["O", 0.6505, 0.115, 0.8889], ["O", 0.2838, 0.4193, 0.9537], ["O", 0.4521, 0.5553, 0.5998], ["O", 0.1482, 0.1246, 0.5899], ["O", 0.0978, 0.0828, 0.4975], ["O", 0.9908, 0.3387, 0.8439], ["O", 0.919, 0.4252, 0.7132], ["Sc", 0.2914, 0.2869, 0.8234], ["Sc", 0.1846, 0.6171, 0.6606], ["O", 0.0396, 0.5206, 0.8921], ["Ti", 0.7455, 0.423, 0.8421], ["O", 0.8339, 0.4284, 0.4871], ["O", 0.1816, 0.414, 0.8137], ["O", 0.2077, 0.4309, 0.5791], ["O", 0.0612, 0.6888, 0.4843], ["O", 0.0006, 0.8102, 0.7153], ["Ti", 0.6138, 0.828, 0.9182], ["O", 0.2085, 0.6333, 0.5952], ["Sc", 0.5097, 0.4164, 0.8311], ["Ti", 0.8738, 0.6929, 0.8285], ["Ti", 0.0466, 0.4653, 0.8377], ["O", 0.9172, 0.0624, 0.5573], ["O", 0.0198, 0.3079, 0.5704], ["O", 0.4313, 0.4462, 0.5247], ["Sc", 0.8822, 0.4981, 0.766], ["Sc", 0.2627, 0.3266, 0.6853], ["O", 0.3315, 0.8329, 0.5996], ["O", 0.9239, 0.7436, 0.9543], ["O", 0.6825, 0.3035, 0.6421], ["O", 0.4867, 0.088, 0.6104], ["O", 0.4384, 0.7501, 0.8142], ["O", 0.1151, 0.7581, 0.8919], ["O", 0.538, 0.7536, 0.6341], ["Ti", 0.796, 0.1511, 0.5451], ["O", 0.7791, 0.9464, 0.8484], ["Ti", 0.713, 0.9774, 0.799], ["O", 0.8962, 0.883, 0.4849], ["O", 0.3787, 0.3931, 0.8636], ["O", 0.7242, 0.7231, 0.6838], ["Ti", 0.1303, 0.2392, 0.7529], ["Sc", 0.3322, 0.8442, 0.6729], ["O", 0.1777, 0.1505, 0.7116], ["Ti", 0.5167, 0.4009, 0.5703], ["O", 0.7993, 0.2904, 0.568], ["O", 0.0147, 0.2658, 0.9281], ["O", 0.0764, 0.9017, 0.558], ["O", 0.4238, 0.3871, 0.6926], ["O", 0.2104, 0.901, 0.7141], ["O", 0.8112, 0.5406, 0.9458], ["O", 0.1119, 0.9612, 0.7966], ["O", 0.4708, 0.7488, 0.5495], ["O", 0.4419, 0.0735, 0.8697], ["O", 0.3494, 0.6667, 0.6564], ["O", 0.2671, 0.4747, 0.6597], ["O", 0.3108, 0.2017, 0.6491], ["Ti", 0.6563, 0.6531, 0.6459], ["O", 0.1556, 0.7895, 0.6466], ["Ti", 0.557, 0.1102, 0.5608], ["Sc", 0.7389, 0.7356, 0.745], ["Sc", 0.9274, 0.4052, 0.9211], ["O", 0.7447, 0.122, 0.8005], ["O", 0.6912, 0.084, 0.5788], ["Sc", 0.7661, 0.4012, 0.6903], ["O", 0.3233, 0.0436, 0.9401], ["O", 0.5273, 0.2577, 0.5559], ["O", 0.1198, 0.287, 0.6443], ["O", 0.7344, 0.5224, 0.7356], ["O", 0.7428, 0.7548, 0.8119], ["O", 0.4915, 0.1804, 0.6942], ["Sc", 0.8898, 0.2193, 0.8137], ["Ti", 0.2638, 0.0595, 0.8891], ["O", 0.8002, 0.3759, 0.8879], ["O", 0.8592, 0.4954, 0.5714], ["O", 0.8735, 0.0608, 0.9401], ["O", 0.6887, 0.1513, 0.5056], ["Ti", 0.7892, 0.68, 0.933], ["O", 0.235, 0.5402, 0.498], ["Ti", 0.3841, 0.8587, 0.5383], ["O", 0.4996, 0.8668, 0.9507], ["O", 0.0491, 0.5185, 0.6412], ["Sc", 0.4317, 0.9257, 0.8362], ["O", 0.6306, 0.532, 0.8397], ["O", 0.678, 0.6996, 0.8925], ["Ti", 0.3413, 0.7131, 0.7746], ["O", 0.1506, 0.6068, 0.7215], ["O", 0.4509, 0.9593, 0.6884], ["Ti", 0.5859, 0.5357, 0.7361], ["O", 0.4761, 0.9995, 0.531], ["O", 0.892, 0.6904, 0.8852], ["Ti", 0.0313, 0.6689, 0.916], ["Ti", 0.0595, 0.0458, 0.5517], ["Sc", 0.601, 0.7006, 0.835], ["O", 0.6526, 0.4553, 0.5688], ["Ti", 0.4134, 0.5121, 0.6535], ["Sc", 0.3412, 0.3204, 0.9156], ["Sc", 0.5733, 0.158, 0.8354], ["O", 0.4741, 0.3724, 0.6235], ["O", 0.8868, 0.3562, 0.643], ["O", 0.3731, 0.8561, 0.4827], ["O", 0.6313, 0.3163, 0.8426], ["O", 0.8782, 0.5363, 0.8294], ["O", 0.8838, 0.6654, 0.7636], ["O", 0.9991, 0.7628, 0.8176], ["Ti", 0.4307, 0.7082, 0.6033], ["O", 0.6763, 0.7308, 0.9669], ["O", 0.1198, 0.3761, 0.7183], ["Ti", 0.4129, 0.0858, 0.6565], ["O", 0.1152, 0.04, 0.8956], ["O", 0.8103, 0.36, 0.7962], ["O", 0.0555, 0.0199, 0.6609], ["Sc", 0.5057, 0.0773, 0.9279], ["O", 0.2762, 0.0039, 0.6487], ["Sc", 0.4999, 0.9083, 0.7428], ["Ti", 0.0025, 0.122, 0.9177], ["Sc", 0.9778, 0.7794, 0.5233], ["Ti", 0.1494, 0.2859, 0.5844], ["Ti", 0.9054, 0.3695, 0.5301], ["Ti", 0.7368, 0.596, 0.5461], ["Ti", 0.7817, 0.0441, 0.8901], ["Sc", 0.4604, 0.309, 0.7465], ["O", 0.6373, 0.6056, 0.5042], ["O", 0.7153, 0.9349, 0.9298], ["O", 0.2411, 0.7839, 0.5335], ["O", 0.0859, 0.1118, 0.9737], ["O", 0.8963, 0.2313, 0.5054], ["O", 0.2896, 0.3388, 0.752], ["Sc", 0.0628, 0.5426, 0.5777], ["O", 0.3983, 0.7797, 0.7285], ["Ti", 0.5507, 0.3007, 0.6668]]}, "structure_after_r2scan": {"lattice_angstrom": [[12.219, 0.0, 0.0], [0.0, 12.219, 0.0], [0.0, 0.0, 32.892]], "sites_fractional": [["In", 0.9817, 0.9954, 0.4536], ["In", 0.197, 0.2039, 0.4693], ["In", 0.0545, 0.5315, 0.4652], ["In", 0.2382, 0.7623, 0.4704], ["In", 0.4852, 0.988, 0.4714], ["In", 0.75, 0.2639, 0.4595], ["In", 0.5113, 0.5278, 0.4716], ["In", 0.7734, 0.7496, 0.4629], ["As", 0.1214, 0.363, 0.4197], ["As", 0.3703, 0.1271, 0.4257], ["As", 0.1292, 0.8792, 0.415], ["As", 0.3675, 0.6298, 0.4245], ["As", 0.6144, 0.3872, 0.4206], ["As", 0.8651, 0.1303, 0.4115], ["As", 0.625, 0.8726, 0.4247], ["As", 0.8868, 0.614, 0.4173], ["In", 0.9995, 0.25, 0.3694], ["In", 0.2558, 0.0045, 0.3721], ["In", 0.0, 0.7494, 0.3717], ["In", 0.2517, 0.4953, 0.3745], ["In", 0.4972, 0.2513, 0.3743], ["In", 0.7427, 0.9932, 0.3716], ["In", 0.4972, 0.7484, 0.375], ["In", 0.7509, 0.5006, 0.3724], ["As", 0.125, 0.125, 0.325], ["As", 0.375, 0.375, 0.325], ["As", 0.125, 0.625, 0.325], ["As", 0.375, 0.875, 0.325], ["As", 0.625, 0.125, 0.325], ["As", 0.875, 0.375, 0.325], ["As", 0.625, 0.625, 0.325], ["As", 0.875, 0.875, 0.325], ["In", 0.0, 0.0, 0.2786], ["In", 0.25, 0.25, 0.2786], ["In", 0.0, 0.5, 0.2786], ["In", 0.25, 0.75, 0.2786], ["In", 0.5, 0.0, 0.2786], ["In", 0.75, 0.25, 0.2786], ["In", 0.5, 0.5, 0.2786], ["In", 0.75, 0.75, 0.2786], ["As", 0.125, 0.375, 0.2322], ["As", 0.375, 0.125, 0.2322], ["As", 0.125, 0.875, 0.2322], ["As", 0.375, 0.625, 0.2322], ["As", 0.625, 0.375, 0.2322], ["As", 0.875, 0.125, 0.2322], ["As", 0.625, 0.875, 0.2322], ["As", 0.875, 0.625, 0.2322], ["In", 0.0, 0.25, 0.1857], ["In", 0.25, 0.0, 0.1857], ["In", 0.0, 0.75, 0.1857], ["In", 0.25, 0.5, 0.1857], ["In", 0.5, 0.25, 0.1857], ["In", 0.75, 0.0, 0.1857], ["In", 0.5, 0.75, 0.1857], ["In", 0.75, 0.5, 0.1857], ["As", 0.125, 0.125, 0.1393], ["As", 0.375, 0.375, 0.1393], ["As", 0.125, 0.625, 0.1393], ["As", 0.375, 0.875, 0.1393], ["As", 0.625, 0.125, 0.1393], ["As", 0.875, 0.375, 0.1393], ["As", 0.625, 0.625, 0.1393], ["As", 0.875, 0.875, 0.1393], ["In", 0.9991, 0.9992, 0.0904], ["In", 0.2491, 0.2531, 0.0922], ["In", 0.0048, 0.494, 0.094], ["In", 0.2549, 0.7493, 0.0905], ["In", 0.4971, 0.0027, 0.0915], ["In", 0.7507, 0.2475, 0.0913], ["In", 0.4966, 0.502, 0.0908], ["In", 0.7479, 0.7537, 0.094], ["As", 0.1276, 0.3775, 0.0443], ["As", 0.367, 0.127, 0.0438], ["As", 0.133, 0.8784, 0.0417], ["As", 0.3762, 0.624, 0.0395], ["As", 0.6281, 0.3799, 0.0426], ["As", 0.8703, 0.1206, 0.0434], ["As", 0.6412, 0.891, 0.047], ["As", 0.8761, 0.6226, 0.0514], ["In", 0.0037, 0.2445, 0.9994], ["In", 0.226, 0.0299, 0.9923], ["In", 0.0133, 0.7294, 0.0058], ["In", 0.223, 0.5184, 0.9928], ["In", 0.5126, 0.2384, 0.0006], ["In", 0.7422, 0.0146, 0.9882], ["In", 0.5314, 0.75, 0.0056], ["In", 0.7908, 0.4765, 0.0031], ["Ti", 0.2763, 0.4165, 0.529], ["O", 0.5982, 0.6928, 0.7472], ["O", 0.6952, 0.8981, 0.7493], ["O", 0.5703, 0.996, 0.8064], ["Sc", 0.1338, 0.8506, 0.8357], ["O", 0.7254, 0.6435, 0.5868], ["O", 0.3796, 0.9407, 0.7742], ["O", 0.0171, 0.4669, 0.5212], ["Ti", 0.7781, 0.3851, 0.6049], ["O", 0.5454, 0.5461, 0.6776], ["O", 0.8414, 0.6749, 0.5164], ["O", 0.2772, 0.9316, 0.8558], ["O", 0.9954, 0.2057, 0.7722], ["Sc", 0.0505, 0.6959, 0.7587], ["O", 0.4537, 0.2517, 0.8011], ["Ti", 0.1617, 0.7531, 0.5842], ["Ti", 0.0811, 0.8683, 0.683], ["O", 0.6138, 0.2942, 0.7098], ["O", 0.6053, 0.1098, 0.9786], ["O", 0.8974, 0.1207, 0.8708], ["O", 0.221, 0.1562, 0.7888], ["Sc", 0.2279, 0.0011, 0.7604], ["O", 0.2352, 0.2692, 0.5267], ["O", 0.5353, 0.8343, 0.869], ["O", 0.7374, 0.4895, 0.6466], ["O", 0.4671, 0.24, 0.9387], ["O", 0.0484, 0.5241, 0.7812], ["O", 0.1032, 0.6229, 0.9666], ["O", 0.902, 0.3712, 0.9786], ["Ti", 0.1909, 0.4718, 0.7579], ["O", 0.2641, 0.2079, 0.877], ["O", 0.2003, 0.746, 0.7924], ["Ti", 0.1637, 0.0988, 0.6501], ["O", 0.5077, 0.4551, 0.7629], ["O", 0.0256, 0.6907, 0.5722], ["O", 0.3078, 0.5471, 0.7795], ["Ti", 0.0068, 0.3767, 0.6697], ["O", 0.655, 0.1298, 0.8852], ["O", 0.2826, 0.418, 0.9507], ["O", 0.4545, 0.5398, 0.5959], ["O", 0.1403, 0.1094, 0.5893], ["O", 0.0988, 0.076, 0.4958], ["O", 0.9769, 0.3339, 0.8503], ["O", 0.9087, 0.4024, 0.713], ["Sc", 0.2926, 0.2777, 0.8215], ["Sc", 0.1875, 0.5968, 0.6595], ["O", 0.0389, 0.5149, 0.8892], ["Ti", 0.737, 0.421, 0.8412], ["O", 0.7937, 0.4434, 0.5013], ["O", 0.1602, 0.3793, 0.8075], ["O", 0.1958, 0.4184, 0.5771], ["O", 0.0815, 0.6938, 0.4836], ["O", 0.9894, 0.7969, 0.7149], ["Ti", 0.598, 0.817, 0.9198], ["O", 0.1987, 0.6163, 0.5953], ["Sc", 0.5023, 0.4208, 0.8238], ["Ti", 0.8721, 0.6855, 0.8261], ["Ti", 0.0366, 0.4558, 0.8365], ["O", 0.9128, 0.0546, 0.5475], ["O", 0.0169, 0.2926, 0.5668], ["O", 0.4328, 0.4377, 0.5222], ["Sc", 0.8744, 0.4857, 0.7636], ["Sc", 0.2621, 0.3069, 0.6843], ["O", 0.3455, 0.8234, 0.6031], ["O", 0.9277, 0.7447, 0.9512], ["O", 0.6714, 0.2904, 0.6366], ["O", 0.5102, 0.1192, 0.6276], ["O", 0.4481, 0.7463, 0.8057], ["O", 0.1142, 0.7531, 0.8894], ["O", 0.5582, 0.7297, 0.6312], ["Ti", 0.7904, 0.1423, 0.5389], ["O", 0.7722, 0.9389, 0.849], ["Ti", 0.7129, 0.9749, 0.7981], ["O", 0.8938, 0.8712, 0.4817], ["O", 0.3748, 0.3938, 0.8583], ["O", 0.7488, 0.7062, 0.6787], ["Ti", 0.1292, 0.2318, 0.7543], ["Sc", 0.3226, 0.826, 0.6715], ["O", 0.1712, 0.1433, 0.7105], ["Ti", 0.5201, 0.3928, 0.5672], ["O", 0.7963, 0.2767, 0.5651], ["O", 0.0021, 0.2504, 0.9285], ["O", 0.0718, 0.8915, 0.5541], ["O", 0.4286, 0.361, 0.6864], ["O", 0.2009, 0.8831, 0.714], ["O", 0.814, 0.5407, 0.9437], ["O", 0.1115, 0.955, 0.7933], ["O", 0.4741, 0.7426, 0.5498], ["O", 0.4461, 0.0726, 0.8675], ["O", 0.3531, 0.6501, 0.6525], ["O", 0.2712, 0.4571, 0.6584], ["O", 0.3032, 0.184, 0.6459], ["Ti", 0.6805, 0.6345, 0.6401], ["O", 0.1534, 0.7741, 0.6458], ["Ti", 0.5497, 0.1059, 0.571], ["Sc", 0.7573, 0.7465, 0.7382], ["Sc", 0.9234, 0.3948, 0.9172], ["O", 0.7427, 0.1207, 0.801], ["O", 0.6893, 0.0763, 0.5747], ["Sc", 0.7536, 0.3712, 0.6899], ["O", 0.3209, 0.0391, 0.9389], ["O", 0.5288, 0.2444, 0.5535], ["O", 0.1136, 0.271, 0.6435], ["O", 0.7232, 0.4981, 0.7337], ["O", 0.7421, 0.747, 0.8091], ["O", 0.4478, 0.1581, 0.7043], ["Sc", 0.8859, 0.2145, 0.8162], ["Ti", 0.2646, 0.057, 0.8884], ["O", 0.7852, 0.3765, 0.8882], ["O", 0.8742, 0.4754, 0.5766], ["O", 0.8636, 0.0351, 0.9389], ["O", 0.6939, 0.1369, 0.4972], ["Ti", 0.7922, 0.6806, 0.9316], ["O", 0.2237, 0.4961, 0.4912], ["Ti", 0.3852, 0.8529, 0.5456], ["O", 0.4795, 0.8133, 0.9511], ["O", 0.0457, 0.5005, 0.6433], ["Sc", 0.4309, 0.9241, 0.8342], ["O", 0.6244, 0.5342, 0.8348], ["O", 0.6776, 0.7008, 0.8918], ["Ti", 0.3315, 0.6961, 0.7756], ["O", 0.1593, 0.5961, 0.7217], ["O", 0.4491, 0.9293, 0.6879], ["Ti", 0.5861, 0.5506, 0.7314], ["O", 0.4736, 0.9972, 0.5412], ["O", 0.8921, 0.685, 0.8826], ["Ti", 0.0311, 0.6642, 0.914], ["Ti", 0.0571, 0.036, 0.5488], ["Sc", 0.6027, 0.7027, 0.8361], ["O", 0.6557, 0.4437, 0.5676], ["Ti", 0.4186, 0.4887, 0.6496], ["Sc", 0.3452, 0.3233, 0.9124], ["Sc", 0.5735, 0.1579, 0.8315], ["O", 0.4705, 0.3556, 0.6188], ["O", 0.8811, 0.3281, 0.6437], ["O", 0.3685, 0.8721, 0.4882], ["O", 0.623, 0.3202, 0.8386], ["O", 0.8783, 0.5276, 0.8277], ["O", 0.8821, 0.6518, 0.7614], ["O", 0.995, 0.7588, 0.8144], ["Ti", 0.4421, 0.6928, 0.604], ["O", 0.6855, 0.7357, 0.9665], ["O", 0.1154, 0.3627, 0.7166], ["Ti", 0.405, 0.0675, 0.6644], ["O", 0.114, 0.0374, 0.8943], ["O", 0.8081, 0.353, 0.7969], ["O", 0.051, 0.0034, 0.6607], ["Sc", 0.5263, 0.0887, 0.9236], ["O", 0.2715, 0.9894, 0.6514], ["Sc", 0.4975, 0.8613, 0.7426], ["Ti", 0.9987, 0.1055, 0.92], ["Sc", 0.9771, 0.7711, 0.5204], ["Ti", 0.1436, 0.2724, 0.5837], ["Ti", 0.8984, 0.3692, 0.5283], ["Ti", 0.7437, 0.5729, 0.5371], ["Ti", 0.7757, 0.0402, 0.8892], ["Sc", 0.4651, 0.2988, 0.7424], ["O", 0.636, 0.6102, 0.5008], ["O", 0.666, 0.9521, 0.9285], ["O", 0.2474, 0.7748, 0.5373], ["O", 0.0789, 0.0993, 0.9735], ["O", 0.8889, 0.241, 0.4983], ["O", 0.2909, 0.3368, 0.7483], ["Sc", 0.0489, 0.5274, 0.5787], ["O", 0.3791, 0.7494, 0.7264], ["Ti", 0.5413, 0.2627, 0.6596]]}, "definitions": "The barrier for holes is the channel's valence edge less the insulator's, and that for electrons is the insulator's conduction edge less the channel's. By our own rule, the glass's valence edge passes over one filled level for every 20 anions, which in oxides usually puts it 0.2 to 0.7 eV under the highest, and with nitrogen can put it further. Its conduction edge passes over up to as many empty levels that are spread over fewer than ten atoms.", "run_times": ["r²SCAN and HSE06 on the channel's crystal in our DFT code (8 atoms): 52 s on 16 vCPUs (AMD EPYC).", "melt, quench and vibrations of the glass with PET-MAD, 6 runs (112 atoms): 1,436 to 2,249 s each on 4 vCPUs (AMD EPYC, Intel Xeon).", "r²SCAN relaxation of the glass in our DFT code, 6 runs (112 atoms): 162 to 376 s each on 16 vCPUs (AMD EPYC, Intel Xeon).", "levels of the glass in our DFT code, once with HSE06 and twice with dielectric-dependent PBE0, 6 runs (112 atoms): 349 to 673 s each on 16 vCPUs (AMD EPYC, Intel Xeon).", "melt and quench of the insulator on the channel with PET-MAD, 10 runs (254 atoms): 807 to 1,622 s each on 16 vCPUs (AMD EPYC, Intel Xeon).", "r²SCAN relaxation of the stack in our DFT code, 10 runs (254 atoms): 302 to 685 s each on 16 vCPUs (AMD EPYC, Intel Xeon)."]}